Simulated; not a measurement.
{"formula": "Cs2KPdF6", "space_group": "I4/mmm", "property": "electric field gradients and quadrupole couplings", "method": {"name": "r²SCAN", "program": "dft", "known_error": "In our tests on 74 crystals, none a known magnet or with a U, 83 quadrupole couplings lay typically 10% from the measured ones, but small ones can be far off, and in four salts with nearly degenerate d orbitals Fe's Mössbauer splittings were mostly 1.6 to 3 times too large."}, "notes": ["The gradients are for atoms at rest. Vzz is the tensor's principal value of largest size. A coupling is the size of eQVzz/h, for the isotope's tabulated quadrupole moment Q (Stone, IAEA, INDC(NDS)-0833, 2021). A site's number counts its element's sites in the structure's order.", "The gradients are those of the magnetic state, whose order, uneven filling of the orbitals or slight distortion can give a site a gradient or an asymmetry that the structure's symmetry forbids. Where it makes a site's atoms differ, the largest is given. An NQR line leaves out the hyperfine field of that order, which would split it.", "The remaining notes are on the crystal's structure and ground state.", "r²SCAN can choose the wrong magnetic order, or give one to a crystal that really has none."], "caution": "The crystal's structure or ground state is in some doubt; see the notes after the results.", "values": {"sites": {"Cs": {"Vzz_1e21_V_per_m2": 2.4, "asymmetry": 0.0, "isotope": "133Cs", "quadrupole_coupling_size_MHz": 0.199, "highest_NQR_line_MHz": 0.043}, "K": {"Vzz_1e21_V_per_m2": -1.13, "asymmetry": 0.0, "Vzz_axis": "along c (towards a neighbouring F)", "isotope": "39K", "quadrupole_coupling_size_MHz": 1.65, "highest_NQR_line_MHz": 0.825}, "Pd": {"Vzz_1e21_V_per_m2": null}, "F1": {"Vzz_1e21_V_per_m2": 8.37, "asymmetry": 0.0}, "F2": {"Vzz_1e21_V_per_m2": 16.1, "asymmetry": 0.01}}}, "structure": {"cell": {"a": 6.364, "c": 9.437}, "sites": [["Cs", "4d", 0, 0.5, 0.25], ["K", "2a", 0, 0, 0], ["Pd", "2b", 0, 0, 0.5], ["F", "4e", 0, 0, 0.2684], ["F", "8h", 0.2816, 0.2816, 0]], "relaxed_in": "r²SCAN", "starting_structure": "a calculated one from the Materials Project"}, "ground_state": {"method": "r²SCAN", "program": "dft", "energy_above_hull_meV_per_atom": 0, "magnetic_order": "antiferromagnetic"}, "notes_on_the_results": {"notes": ["In 10²¹ V/m², Vzz comes out as −18.2 (asymmetry 0.00) at Pd. That isn't given as a value, since it's what is left of large parts that cancel, on which our codes have disagreed.", "The remaining notes are on the crystal's structure and ground state.", "Learned potentials relaxed some other structures of this formula and put them higher, and DFT didn't calculate them, so one may still be lower.", "Without a U, the gap in r²SCAN of a compound with moments on an open d shell can be several times too narrow."]}, "run_times": {"this_property": ["r²SCAN single point with electric field gradients (20 atoms, 108 k-points, spin-polarised): 19 s on 16 vCPUs (AMD EPYC)."]}}